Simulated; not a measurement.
{"formula": "V4Rh3Pt2", "space_group": "C2/m", "property": "altermagnetism and spin splitting", "method": {"name": "r²SCAN", "program": "dft", "known_error": "Its classing of a given order agreed with a second analysis for all 137 antiferromagnets in our tests, so it is as sure as the calculated order and structure."}, "notes": ["The values leave out spin–orbit coupling.", "The remaining notes are on the crystal's structure and ground state.", "r²SCAN can give a metal moments that are too large, or that the real one lacks, and can choose the wrong order."], "caution": "The crystal's structure or ground state is in some doubt; see the notes after the results.", "structure": {"cell": {"a": 8.442, "b": 3.853, "c": 8.037, "beta": 106.72}, "sites": [["V", "4i", 0.0128, 0, 0.3433], ["V", "4i", 0.3343, 0, 0.1102], ["Rh", "2a", 0, 0, 0], ["Rh", "4i", 0.336, 0, 0.4373], ["Pt", "4i", 0.3326, 0, 0.7822]], "relaxed_in": "r²SCAN", "starting_structure": "a calculated one from the Alexandria database"}, "values": {"is_altermagnet": false, "largest_spin_moment_within_a_sphere_μB": 1.12}, "ground_state": {"method": "r²SCAN", "program": "dft", "energy_above_hull_meV_per_atom": 57, "magnetic_order": "antiferromagnetic"}, "notes_on_the_results": {"notes": ["In the calculated order, spins are parallel out to 2.59 Å, and opposed in half of the V2–V2 pairs at 2.72 Å and in half of the V1–V2 pairs at 2.80 Å. An element's sites are numbered as they come in the structure. The real crystal's pattern can be another.", "It isn't an altermagnet, since a translation takes one spin's atoms to the other's, which makes the two spins' bands the same at every k-point. None of the orders that were searched is one.", "The remaining notes are on the crystal's structure and ground state.", "In its magnetic order, a distortion strains the crystal by up to 0.2% and shifts atoms by up to 0.03 Å, which is averaged out in the structure that is given."]}}